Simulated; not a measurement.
{"subject": "Diffusion of one Cl adatom on monolayer 1T-SnS₂", "series": ["Adatoms on monolayer 1T-SnS₂, in which the adatom changes", "Cl adatoms on free-standing monolayers, in which the monolayer changes"], "substrate": "The cell has Sn₁₆S₃₂ and one adatom, in 14.62 × 14.62 Å at 60°, and is 18.4 Å high. The sheet is free-standing, with no atom held, and its unstrained r²SCAN+rVV10 lattice constant is 3.655 Å. The clean slab was relaxed in each semilocal method, also from one random shake, which found nothing lower by over 0.02 eV.", "method": {"r²SCAN+rVV10": "Plane-wave PAW in the DFT code, with a cutoff of 450 eV (the middle of a smooth one), 2 × 2 k-points centred on Γ, Gaussian smearing of 0.01 eV extrapolated to zero, and a dipole correction. Spin is collinear, with a free moment. Each site and saddle is converged to 0.03 eV/Å on DFT's own forces, and each saddle's DFT curvature along its path is negative or nearly zero, unless a doubt says otherwise. Forces had an SCF tolerance of 1e-6 eV an atom, which is looser than the default. Each energy had the default, and the program's search for lower electronic states.", "rev-vdW-DF2": "Converged in the same way at its own lattice constant (+0.8%), with a cutoff of 420 eV. Its points began at r²SCAN+rVV10's, and it had no search of its own for other sites or paths.", "PBEsol": "Converged in the same way at its own lattice constant (-0.3%), with a cutoff of 420 eV. Its points began at r²SCAN+rVV10's, and it had no search of its own for other sites or paths.", "HSE06+D3(BJ)": "Single points on r²SCAN+rVV10's structures, at 420 eV, with the search for lower electronic states. D3 has its published weights, under which its coefficients can jump along a path, so the barriers are HSE06's without it. Only each route's highest saddle was repeated.", "search": "The learned potential PET-MAD-S v1.6.0 and then PET-OMat-S v1.0.0, corrected to this case's 31 r²SCAN+rVV10 points, proposed the structures. From 8 unlike places it found 1 site and traced 2 paths between sites. Exchange with the surface's atoms isn't covered. Every energy here is DFT's, but which sites a saddle joins, and the stability of each point in other directions, rest on that corrected potential.", "left_out": "The energies have no zero-point or thermal part, and no spin–orbit coupling. The cell is neutral, and the surface has no defects but those named."}, "known_errors": ["Against 87 measured barriers on flat faces, mostly of metals, r²SCAN+rVV10's median error is 26% (0.08 eV), more often too high than too low, which misses our mark of 20%. Between cases that share an adatom or a substrate and differ by over 0.1 eV, it has the right order in 169 of 186 pairs, with a mean error of 47% of the mean difference. The measurements have errors too, and those of different laboratories sometimes differ severalfold. Only 9 of them aren't on metals (Ge(001), Si(001), TiO2(110), graphene), and there the median error is 31% (0.09 eV), or 26% in PBEsol.", "Against 26 measured adsorption energies of metal atoms, nearly all on metals, r²SCAN+rVV10's median error is 26% (0.53 eV; always guessing the measured median gives 15%), and it binds too strongly in 21. That misses our mark of 10%.", "A harder search from other starts, begun on another potential, was made for 10 random cases of this sort. It changed 1 of 8 barriers by over 0.03 eV (+0.03 eV), and 1 more had a value in only one of the searches. Rearranged structures are only met by chance, and it met one over 0.1 eV below the usual search's lowest in none of those cases. In one its lowest site was 0.4 eV (15%) higher.", "In 5 random cases on sheets, a wider cell changed barriers by a mean of 0.01 eV (2% of their mean size) and at most 0.02 eV, and adsorption energies by a mean of 0.03 eV (1% of their mean size) and at most 0.08 eV. In 1 case the larger cell gave no barrier."], "meanings": "An adsorption energy is from the clean slab and the free atom, and is negative where the atom binds. A barrier for hopping is the highest saddle on the lowest route that was found from the adatom's lowest site to a copy of it, less that site's energy. A structure counts as rearranged, and not as a site, if an atom of the slab has left its place, or if the adatom lies over 2 Å below where it would touch the slab from above (by covalent radii).", "energies_eV": {"barrier for hopping, in the easiest direction": {"r²SCAN+rVV10": 0.392, "rev-vdW-DF2": 0.32, "PBEsol": 0.343, "HSE06": 0.446}, "adsorption energy": {"r²SCAN+rVV10": -0.755, "rev-vdW-DF2": -0.957, "PBEsol": -1.044, "HSE06+D3(BJ)": -0.702}}, "agreement_between_methods": ["The barrier for hopping spans 0.126 eV among these 4 methods, or 34% of their mean size.", "The adsorption energy spans 0.342 eV among these 4 methods, or 40% of their mean size.", "They agree on the sign of each energy that more than one of them gives."], "rates_per_second": {"about": "At 25, 100, 250 and 400 °C, for crossing one copy of that saddle from the site that its barrier counts from, by transition-state theory with no tunnelling or recrossing. The prefactors haven't been checked against measurements, and an error of 0.1 eV in a barrier changes a rate 49-fold at 25 °C and 5.6-fold at 400 °C.", "hopping, in the easiest direction": {"prefactor": "6.2e12, 7.8e12, 1.1e13, 1.4e13 (assumed to be kT/h, so these rates may be tenfold off or more)", "r²SCAN+rVV10": "1.5e6, 3.9e7, 1.8e9, 1.6e10", "rev-vdW-DF2": "2.4e7, 3.7e8, 9.0e9, 5.6e10", "PBEsol": "9.9e6, 1.8e8, 5.4e9, 3.8e10", "HSE06": "1.8e5, 7.4e6, 5.5e8, 6.4e9", "fastest_over_slowest": "1.3e2, 50, 16, 8.8"}}, "routes_in_r²SCAN+rVV10": {"barrier for hopping, in the easiest direction": "Routes of this height span the whole plane. On the corrected potential one of them has 2 moves, of 1.9 and 1.7 Å, and advances by (-1.8, 3.2) Å."}, "sites_and_saddles_in_r²SCAN+rVV10": {"lowest site": {"place": "1.0 Å from the site above a chalcogen of the lower plane", "nearest_neighbours_A": "1 S at 2.38", "height_over_the_clean_slab's_outermost_atom_A": 2.11, "most_displaced_atom_of_the_slab": "Sn, by 0.08 Å", "adatom's_Bader_charge_e": -0.3, "adatom's_Hirshfeld_moment_muB": 0.47, "cell's_moment_muB": 1.0, "highest_filled_and_lowest_empty_level_at_the_sampled_k_points_from_the_vacuum_eV": {"r²SCAN+rVV10": [-6.49, -5.59], "HSE06+D3(BJ)": [-6.82, -5.33]}, "atoms_around_the_adatom_A": "Cl 0.00 0.00 0.00; S 0.97 -0.56 -2.10; S -2.73 -0.55 -2.10; S -0.89 2.64 -2.10; Sn -0.91 -1.61 -3.56; Sn 0.94 1.60 -3.56"}, "saddle of the hop": {"energy_over_the_lowest_site_eV": 0.392, "place": "0.7 Å from the site above a chalcogen of the lower plane", "nearest_neighbours_A": "2 S at 2.79, 1 S at 3.49, 1 Sn at 3.71", "height_over_the_clean_slab's_outermost_atom_A": 2.03, "most_displaced_atom_of_the_slab": "S, by 0.07 Å", "adatom's_Bader_charge_e": -0.25, "adatom's_Hirshfeld_moment_muB": 0.6, "cell's_moment_muB": 1.0, "highest_filled_and_lowest_empty_level_at_the_sampled_k_points_from_the_vacuum_eV": {"r²SCAN+rVV10": [-6.82, -6.41], "HSE06+D3(BJ)": [-7.2, -6.12]}, "adatom's_rough_share_of_the_motion_along_the_path": 0.47, "atoms_around_the_adatom_A": "Cl 0.00 0.00 0.00; S -1.90 -0.36 -2.02; S 1.90 -0.36 -2.02; S 0.00 2.84 -2.02; Sn 0.00 -1.41 -3.43; S 0.00 -3.52 -1.99"}}, "clean_surface": {"band_edges_on_a_Γ_centred_3x3_mesh_from_the_vacuum_eV": {"r²SCAN+rVV10": [-7.12, -5.16], "HSE06+D3(BJ)": [-7.41, -4.94]}, "the_same_at_the_k_points_of_the_adatom's_runs,_which_can_miss_the_edges": {"r²SCAN+rVV10": [-7.12, -5.16], "HSE06+D3(BJ)": [-7.41, -4.94]}}, "free_atom": {"moment_muB": {"r²SCAN+rVV10": 1.0, "rev-vdW-DF2": 1.0, "PBEsol": 1.0, "HSE06+D3(BJ)": 1.0}}, "run_times": ["r²SCAN+rVV10 scan of a sheet's lattice constant in the DFT code (3 atoms): 14 s on 8 vCPUs (AMD EPYC).", "r²SCAN+rVV10 relaxation of a clean slab (48 atoms): 58 s on 16 vCPUs (AMD EPYC).", "search for sites and paths on the learned potential PET-MAD-S v1.6.0 (49 atoms): 62 s on 8 vCPUs (AMD EPYC).", "r²SCAN+rVV10 single points that steer the search in the DFT code, 6 runs (49 atoms): 44 to 120 s each on 16 vCPUs (AMD EPYC, AMD EPYC 9755, Intel Xeon).", "search for sites and paths on the learned potential PET-OMat-S v1.0.0, corrected to the DFT points so far, 3 runs (49 atoms): 55 to 97 s each on 8 vCPUs (AMD EPYC, Intel Xeon).", "r²SCAN+rVV10 points that settle a minimum, and its search for lower states, in the DFT code (49 atoms): 1,245 s on 16 vCPUs (Intel Xeon).", "r²SCAN+rVV10 points that settle a saddle, and its search for lower states, in the DFT code (49 atoms): 1,577 s on 16 vCPUs (Intel Xeon).", "r²SCAN+rVV10 single point of a clean slab, with the search for lower states, in the DFT code (48 atoms): 44 s on 16 vCPUs (AMD EPYC).", "r²SCAN+rVV10 states of a free atom in the DFT code (1 atoms): 175 s on 8 vCPUs (AMD EPYC).", "r²SCAN+rVV10 single point of a clean slab, for its band edges, in the DFT code (48 atoms): 8 s on one H200.", "rev-vdW-DF2 scan of a sheet's lattice constant in the DFT code (3 atoms): 21 s on 8 vCPUs (AMD EPYC).", "rev-vdW-DF2 relaxation of a clean slab, 2 runs (48 atoms): 14 to 67 s each on 16 vCPUs (AMD EPYC).", "rev-vdW-DF2 single point of a clean slab, with the search for lower states, in the DFT code (48 atoms): 38 s on 16 vCPUs (AMD EPYC).", "rev-vdW-DF2 states of a free atom in the DFT code (1 atoms): 169 s on 8 vCPUs (AMD EPYC 9755).", "rev-vdW-DF2 points that settle a minimum, and its search for lower states, in the DFT code (49 atoms): 960 s on 16 vCPUs (Intel Xeon).", "rev-vdW-DF2 points that settle a saddle, and its search for lower states, in the DFT code (49 atoms): 206 s on 16 vCPUs (AMD EPYC).", "PBEsol scan of a sheet's lattice constant in the DFT code (3 atoms): 15 s on 8 vCPUs (AMD EPYC).", "PBEsol relaxation of a clean slab, 2 runs (48 atoms): 8 to 37 s each on 16 vCPUs (AMD EPYC).", "PBEsol single point of a clean slab, with the search for lower states, in the DFT code (48 atoms): 32 s on 16 vCPUs (AMD EPYC).", "PBEsol states of a free atom in the DFT code (1 atoms): 29 s on 8 vCPUs (AMD EPYC).", "PBEsol points that settle a minimum, and its search for lower states, in the DFT code (49 atoms): 222 s on 16 vCPUs (AMD EPYC).", "PBEsol points that settle a saddle, and its search for lower states, in the DFT code (49 atoms): 208 s on 16 vCPUs (Intel Xeon).", "HSE06+D3(BJ) single point of a clean slab, with the search for lower states, in the DFT code (48 atoms): 22 s on one H200.", "HSE06+D3(BJ) states of a free atom in the DFT code (1 atoms): 88 s on 8 vCPUs (AMD EPYC 9755).", "HSE06+D3(BJ) single point of a clean slab, for its band edges, in the DFT code (48 atoms): 8 s on one H200.", "HSE06+D3(BJ) single points, with the search for lower states, in the DFT code (49 atoms): 52 s on one H100."]}